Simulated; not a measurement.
{"material": "amorphous SiO₂/largely crystalline HfO₂ with an oxide layer of 50% Gd and 50% Zr", "family": "dipole layers between amorphous silica and largely crystalline hafnia", "design": {"dopant": "Gd", "codopant": "Zr", "share": 50}, "added_cations_1e14_per_cm2": {"Gd": 3.63, "Zr": 3.63}, "method": "Learned potentials made this structure. NEP89 quenched the two films, and PET-MAD relaxed them, and then, with every mass set to 25 u, melted the middle of the stack at 5000 K, held it at 3200 K for 4.5 ps, cooled it to 1400 K in 9 ps and then to 100 K, and relaxed it. r²SCAN in VASP at 420 eV (PAW, Γ point, dipole correction) then relaxed it for up to 12 steps, towards 0.12 eV/Å. Atoms tagged 0 stayed where the potentials put them, and those tagged 2 moved as one body. A threshold shift is the vacuum step of a blank, which is the same stack with a layer of HfO₂, less this stack's. The learned potential is poor for open 4f shells, so it melted Y in place of Gd, and only the DFT relaxation tells the two apart. There Gd is trivalent, with its 4f electrons held in the core, so their levels are left out of the gap. Our DFT code has no PAW file of Eu, Gd or Yb with 4f in the core, so VASP calculated these cells. The undoped ones are our DFT code's.", "check_against_measurements": "This method missed its check: for six elements, differences between mean shifts were 0.32 V off, where 0.25 was allowed and predicting no change gives 0.44. That supports a large change's direction, and not its size. The other quantities are unchecked. Measured with Gd alone, in other stacks: about −0.35 V from a cap of unknown dose, though +0.11 V without the gate's silicon overlayer (Caraveo-Frescas et al., Applied Physics Letters, 2012). No measured shift was compared for Zr.", "limits": "There is no silicon channel, gate metal or fixed charge, and the layer was put at the interface by hand. The potentials have no explicit long-range electrostatics. PET-MAD's energies favour large dipoles more than r²SCAN's do, so it probably exaggerates differences between layers. The slab's free faces can set its gap. The melt's height is fixed by an assumed volume for each oxide, which the added thickness mostly repeats.", "note": "This is one small glass. Its step scatters from glass to glass by 0.6 to 1.2 V, depending on the layer, so only the mean of many is a prediction. A state's shares are of its weight inside VASP's PAW spheres, and another division would give other shares.", "zero_of_the_shifts": "The blank only adds HfO₂ to HfO₂, which should shift nothing, yet its vacuum step lies 0.26 ± 0.05 V from that of the stack with no layer, for an unknown cause. So the zero of these shifts is unsure by about that much, and those from the blank were mostly more negative than the measured ones. This layer's mean shift is negative from the blank and positive from the stack with no layer, so the calculation doesn't show which way it moves a threshold.", "threshold_shift_of_all_cells_V": {"mean": -0.202, "standard_error": 0.063, "cells": 128, "mean_from_the_stack_with_no_layer": 0.063}, "r2SCAN": {"vacuum_step_hafnia_less_silica_eV": -0.89, "slab_gap_eV": 4.234, "highest_filled_state_shares": {"O": 0.91, "Si": 0.0, "Hf": 0.08, "Gd": 0.01, "Zr": 0.0}, "lowest_empty_state_shares": {"O": 0.12, "Si": 0.0, "Hf": 0.54, "Gd": 0.1, "Zr": 0.23}, "threshold_shift_V": -0.127, "largest_force_left_eV_per_angstrom": 0.107, "dopants": {"Gd": {"effective_coordination_number": 5.62, "oxygen_bond_angstrom": 2.318, "share_of_its_oxygens_on_Si": 0.25, "share_of_its_oxygens_on_Hf": 0.8}, "Zr": {"effective_coordination_number": 5.0, "oxygen_bond_angstrom": 2.062, "share_of_its_oxygens_on_Si": 0.29, "share_of_its_oxygens_on_Hf": 0.71}}, "Si_O_Si_bridges": 41, "oxygens_on_one_Si": 14, "O_O_bonds": 0}, "structure_from_the_learned_potentials": {"cell_angstrom": [10.5, 10.5, 29.0], "elements": "O Si O O O Si Si Si Si O O Si O O O O Si O O O O O O Si O Si O O O O O Si O O O O Si O O Si O O Si O Si Si O O O Si Si Si Si O Si Si O Si O O O Si Si O O O O O O O O O O Hf O O O Hf Hf Hf O O O Hf O O O O Hf Hf Hf Hf O Hf Hf O O O O O Hf Hf O O O Hf Hf Hf O O O O O O O Hf O O O O O O O Hf O O Hf Hf Hf O O Hf O O O O Hf O O O O O O Hf O Gd O Gd Zr Gd Zr O Zr O O O O Zr O O O Gd O O O O", "tags": "1001110111111100000110001101011101111010101110000101000111010000011100012222111221212111111121221122212122212222111211122112121221112211221122121111111111111111111111", "positions_angstrom": [[3.038, 9.137, 14.142], [4.524, 10.298, 5.712], [1.972, 4.996, 6.258], [3.207, 0.051, 9.557], [4.848, 4.846, 10.589], [3.007, 1.484, 10.239], [3.104, 3.962, 6.828], [9.916, 3.37, 12.56], [5.99, 8.613, 10.966], [1.355, 10.171, 12.088], [2.691, 2.681, 17.712], [1.115, 8.574, 11.882], [1.345, 1.603, 10.272], [4.046, 2.545, 9.54], [4.598, 0.019, 7.35], [3.506, 0.895, 5.048], [0.924, 6.164, 6.723], [7.426, 4.479, 6.105], [9.435, 8.549, 8.422], [3.901, 6.826, 13.803], [7.429, 9.292, 11.303], [1.912, 10.171, 6.653], [0.801, 6.593, 8.292], [9.848, 1.529, 6.056], [0.498, 8.305, 10.416], [2.073, 2.619, 19.195], [3.828, 8.836, 5.488], [9.533, 0.55, 11.686], [4.62, 3.964, 6.161], [2.688, 4.148, 14.229], [0.142, 4.672, 13.296], [10.294, 7.436, 9.266], [3.237, 8.404, 8.006], [0.873, 6.103, 15.162], [7.438, 4.725, 10.742], [6.259, 7.059, 10.654], [0.582, 0.992, 11.6], [7.57, 10.186, 7.305], [0.286, 10.377, 15.474], [2.565, 8.672, 6.532], [0.248, 7.989, 13.112], [9.697, 3.078, 6.463], [1.141, 4.577, 14.686], [5.449, 8.946, 16.519], [6.172, 5.569, 11.245], [2.15, 1.126, 5.932], [9.974, 0.565, 7.369], [9.91, 5.659, 6.339], [6.497, 2.114, 6.692], [4.612, 4.05, 9.193], [7.138, 0.727, 6.122], [8.046, 0.301, 11.076], [8.919, 4.444, 6.811], [8.658, 4.427, 8.429], [4.135, 9.626, 8.635], [8.851, 4.787, 9.995], [5.365, 9.184, 9.583], [3.678, 8.187, 12.989], [6.092, 4.233, 8.307], [2.591, 7.911, 11.828], [2.488, 2.455, 6.827], [8.942, 10.105, 8.187], [6.124, 3.7, 6.764], [1.508, 7.546, 6.049], [8.492, 1.073, 5.277], [9.406, 6.323, 10.073], [8.444, 0.379, 9.51], [9.747, 3.81, 10.977], [3.309, 4.565, 8.293], [6.03, 0.002, 5.176], [0.724, 1.404, 5.199], [7.026, 1.329, 11.763], [3.716, 2.772, 22.134], [5.467, 3.888, 22.415], [0.22, 5.298, 21.933], [5.46, 5.259, 23.884], [9.33, 1.67, 16.621], [7.348, 2.519, 19.872], [7.098, 5.582, 19.749], [7.219, 1.305, 23.524], [7.217, 0.048, 21.942], [0.424, 2.692, 18.949], [1.966, 0.009, 23.896], [4.717, 5.091, 14.11], [7.214, 8.022, 22.125], [6.249, 1.596, 18.547], [0.058, 7.861, 17.633], [1.352, 6.274, 19.785], [4.02, 10.148, 15.67], [3.03, 9.678, 18.778], [0.027, 4.721, 19.577], [0.944, 1.531, 16.55], [3.705, 5.299, 21.933], [0.132, 0.562, 19.905], [8.97, 3.887, 22.418], [8.963, 5.262, 23.885], [2.153, 3.964, 20.172], [2.273, 1.231, 19.98], [8.972, 0.009, 23.894], [5.467, 0.01, 23.898], [5.464, 9.14, 22.425], [3.458, 5.951, 19.874], [3.714, 0.048, 21.941], [4.937, 0.88, 14.292], [0.219, 2.772, 22.135], [3.71, 6.55, 23.518], [1.967, 3.889, 22.421], [0.121, 7.893, 19.607], [0.218, 0.05, 21.937], [0.213, 8.024, 22.128], [5.47, 2.452, 23.944], [1.959, 7.702, 23.948], [8.765, 4.028, 20.352], [5.826, 3.898, 20.315], [7.128, 6.664, 17.91], [3.718, 1.303, 23.524], [9.404, 9.316, 20.244], [9.123, 6.471, 19.606], [4.254, 0.544, 17.481], [1.97, 2.452, 23.952], [5.465, 7.7, 23.946], [8.51, 5.4, 15.554], [6.79, 2.842, 15.707], [7.212, 6.552, 23.514], [4.081, 4.992, 18.316], [7.21, 5.298, 21.929], [6.066, 10.16, 18.138], [8.965, 9.14, 22.421], [0.219, 1.301, 23.525], [1.654, 9.177, 20.228], [2.667, 9.104, 16.795], [8.958, 6.682, 17.137], [7.221, 2.773, 22.131], [8.96, 7.702, 23.945], [5.14, 5.149, 15.971], [4.958, 9.519, 19.595], [1.963, 9.14, 22.422], [3.712, 8.023, 22.134], [8.583, 3.06, 13.397], [3.35, 7.63, 18.745], [1.964, 5.26, 23.895], [8.968, 2.453, 23.951], [9.827, 4.892, 17.708], [0.213, 6.554, 23.518], [7.936, 9.71, 17.594], [9.317, 6.504, 13.856], [0.627, 2.244, 12.675], [5.058, 3.229, 17.428], [3.41, 2.097, 13.644], [1.116, 8.349, 15.49], [8.509, 3.53, 16.468], [5.015, 8.769, 12.263], [6.802, 1.904, 13.729], [5.442, 6.577, 19.962], [7.307, 3.922, 18.211], [8.862, 1.354, 19.963], [6.235, 5.639, 12.86], [8.808, 10.165, 15.902], [3.372, 1.507, 11.807], [5.074, 3.224, 13.425], [0.503, 3.413, 15.612], [5.018, 6.891, 17.391], [2.558, 1.271, 15.295], [0.943, 0.173, 18.09], [7.644, 0.292, 14.494], [9.138, 8.014, 15.45]]}, "structure_after_r2SCAN": {"cell_angstrom": [10.5, 10.5, 29.0], "elements": "O Si O O O Si Si Si Si O O Si O O O O Si O O O O O O Si O Si O O O O O Si O O O O Si O O Si O O Si O Si Si O O O Si Si Si Si O Si Si O Si O O O Si Si O O O O O O O O O O Hf O O O Hf Hf Hf O O O Hf O O O O Hf Hf Hf Hf O Hf Hf O O O O O Hf Hf O O O Hf Hf Hf O O O O O O O Hf O O O O O O O Hf O O Hf Hf Hf O O Hf O O O O Hf O O O O O O Hf O Gd O Gd Zr Gd Zr O Zr O O O O Zr O O O Gd O O O O", "tags": "1001110111111100000110001101011101111010101110000101000111010000011100012222111221212111111121221122212122212222111211122112121221112211221122121111111111111111111111", "positions_angstrom": [[3.378, 9.369, 13.973], [4.524, 10.298, 5.712], [1.972, 4.996, 6.258], [3.244, 0.075, 9.557], [4.901, 4.951, 10.536], [3.104, 1.531, 10.209], [3.104, 3.962, 6.828], [10.14, 3.502, 12.49], [6.171, 8.622, 10.835], [1.515, 10.255, 11.957], [3.157, 2.857, 17.542], [1.342, 8.658, 11.756], [1.458, 1.724, 10.214], [4.148, 2.568, 9.499], [4.598, 0.019, 7.35], [3.506, 0.895, 5.048], [0.924, 6.164, 6.723], [7.426, 4.479, 6.105], [9.435, 8.549, 8.422], [3.919, 6.949, 13.783], [7.575, 9.357, 11.189], [1.912, 10.171, 6.653], [0.801, 6.593, 8.292], [9.848, 1.529, 6.056], [0.612, 8.325, 10.356], [2.552, 2.778, 19.024], [3.828, 8.836, 5.488], [9.681, 0.584, 11.602], [4.62, 3.964, 6.161], [2.933, 4.258, 14.117], [0.428, 4.798, 13.161], [10.323, 7.459, 9.264], [3.237, 8.404, 8.006], [1.125, 6.197, 15.095], [7.505, 4.699, 10.746], [6.484, 7.088, 10.436], [0.711, 1.072, 11.531], [7.57, 10.186, 7.305], [0.668, 10.505, 15.346], [2.565, 8.672, 6.532], [0.58, 8.061, 13.038], [9.697, 3.078, 6.463], [1.393, 4.7, 14.567], [5.912, 9.146, 16.316], [6.272, 5.649, 11.13], [2.15, 1.126, 5.932], [9.974, 0.565, 7.369], [9.91, 5.659, 6.339], [6.497, 2.114, 6.692], [4.639, 4.092, 9.178], [7.138, 0.727, 6.122], [8.175, 0.382, 11.033], [8.919, 4.444, 6.811], [8.658, 4.427, 8.429], [4.135, 9.626, 8.635], [8.908, 4.806, 9.98], [5.41, 9.198, 9.529], [3.893, 8.286, 12.885], [6.092, 4.233, 8.307], [2.847, 8.067, 11.662], [2.488, 2.455, 6.827], [8.942, 10.105, 8.187], [6.124, 3.7, 6.764], [1.508, 7.546, 6.049], [8.492, 1.073, 5.277], [9.433, 6.358, 10.08], [8.502, 0.478, 9.458], [9.889, 3.876, 10.907], [3.309, 4.565, 8.293], [6.03, 0.002, 5.176], [0.724, 1.404, 5.199], [7.21, 1.445, 11.723], [4.232, 2.962, 21.951], [5.982, 4.079, 22.232], [0.735, 5.489, 21.75], [5.976, 5.45, 23.701], [9.711, 1.764, 16.53], [7.85, 2.694, 19.726], [7.597, 5.748, 19.584], [7.735, 1.496, 23.342], [7.733, 0.239, 21.76], [0.907, 2.846, 18.761], [2.481, 0.199, 23.714], [4.879, 5.248, 14.003], [7.73, 8.213, 21.943], [6.716, 1.753, 18.454], [0.538, 8.007, 17.481], [1.843, 6.426, 19.579], [4.426, 10.279, 15.541], [3.507, 9.832, 18.628], [0.524, 4.874, 19.402], [1.299, 1.641, 16.43], [4.22, 5.49, 21.751], [0.609, 0.722, 19.751], [9.486, 4.077, 22.235], [9.479, 5.452, 23.702], [2.633, 4.118, 20.01], [2.753, 1.382, 19.798], [9.488, 0.2, 23.712], [5.983, 0.2, 23.715], [5.98, 9.33, 22.242], [3.949, 6.128, 19.713], [4.229, 0.238, 21.758], [5.273, 1.027, 14.167], [0.735, 2.962, 21.953], [4.226, 6.741, 23.336], [2.483, 4.08, 22.239], [0.62, 8.046, 19.449], [0.734, 0.24, 21.754], [0.728, 8.214, 21.946], [5.986, 2.642, 23.762], [2.475, 7.893, 23.766], [9.273, 4.207, 20.183], [6.336, 4.079, 20.156], [7.637, 6.788, 17.753], [4.234, 1.493, 23.342], [9.918, 9.485, 20.082], [9.636, 6.629, 19.425], [4.718, 0.716, 17.308], [2.485, 2.642, 23.769], [5.98, 7.89, 23.764], [8.885, 5.533, 15.448], [7.175, 2.948, 15.644], [7.727, 6.743, 23.331], [4.551, 5.164, 18.175], [7.725, 5.488, 21.746], [6.513, 10.357, 17.962], [9.48, 9.33, 22.238], [0.734, 1.491, 23.342], [2.15, 9.336, 20.064], [3.129, 9.229, 16.662], [9.461, 6.8, 17.003], [7.736, 2.963, 21.948], [9.476, 7.892, 23.763], [5.504, 5.326, 15.783], [5.442, 9.681, 19.409], [2.478, 9.33, 22.239], [4.228, 8.213, 21.952], [8.821, 3.269, 13.364], [3.832, 7.806, 18.609], [2.479, 5.45, 23.712], [9.484, 2.643, 23.769], [10.309, 5.018, 17.55], [0.728, 6.744, 23.336], [8.368, 9.846, 17.486], [9.532, 6.661, 13.706], [0.762, 2.31, 12.614], [5.489, 3.348, 17.282], [3.712, 2.217, 13.57], [1.535, 8.452, 15.343], [8.949, 3.658, 16.328], [5.296, 8.696, 12.198], [7.09, 2.056, 13.694], [5.94, 6.739, 19.768], [7.808, 4.069, 18.071], [9.374, 1.554, 19.833], [6.297, 5.866, 12.726], [9.19, 10.288, 15.769], [3.511, 1.573, 11.762], [5.348, 3.39, 13.384], [0.767, 3.506, 15.465], [5.514, 7.069, 17.237], [2.924, 1.391, 15.217], [1.402, 0.305, 17.937], [7.995, 0.433, 14.381], [9.512, 8.15, 15.34]]}, "run_times": ["melt and quench of 2 cells with the learned potential PET-MAD, 64 runs (166 atoms): 2,068 to 4,930 s each on 4 vCPUs (AMD EPYC, Intel Xeon).", "r²SCAN relaxation in VASP, 128 runs (166 atoms): 1,004 to 11,550 s each on 16 vCPUs (AMD EPYC, Intel Xeon).", "HSE06 single point in VASP, 4 runs (166 atoms): 1,607 to 2,056 s each on 16 vCPUs (AMD EPYC, Intel Xeon)."]}